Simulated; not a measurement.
{"formula": "Ba2Ca2BiSbO", "space_group": "I4mm", "property": "spin–orbit splittings at the band edges", "method": {"name": "r²SCAN with spin–orbit coupling", "program": "dft", "known_error": "In our tests on 11 semiconductors with no atom heavier than tellurium, r²SCAN's split-off energies were typically 5% under the measured ones (in Carrier and Wei, arXiv:cond-mat/0403409), while its gaps are usually too narrow, and its spin splittings have had only one test against measurement (Sakano et al., arXiv:1205.3005)."}, "notes": ["The bands, and so the gap, were made self-consistent with spin–orbit coupling, with no atom moved.", "Coordinates of k are in the reciprocal axes of the conventional cell.", "The remaining notes are on the crystal's structure and ground state.", "The ground state's two gaps alone don't show whether spin–orbit coupling has inverted the bands.", "Without spin–orbit coupling, the gap in r²SCAN+rVV10 of a compound of Pb, Bi or Po can be far wider than the real one, as it is in PbTe and Bi₂Te₃.", "With spin–orbit coupling a gap in r²SCAN+rVV10 is usually too narrow, unless the bands are inverted, so it needn't be nearer the real one than the gap without."], "caution": "Some of these results are doubtful; see the notes after them.", "values": {"r²SCAN_gap_without_the_coupling_eV": 0.68, "r²SCAN_gap_with_the_coupling_eV": 0.24, "valence_top_at": "zone-boundary point k = (0, 0, 1)", "conduction_bottom_at": "zone-boundary point k = (0, 0, 1)", "valence_spin_splitting_meV": 0, "valence_spin_splitting_coefficient_α_eV_Å": 0.1, "conduction_spin_splitting_meV": 0, "conduction_spin_splitting_coefficient_α_eV_Å": 0.09}, "structure": {"cell": {"a": 4.908, "c": 17.73}, "sites": [["Ba", "2a", 0, 0, 0], ["Ba", "2a", 0, 0, 0.3293], ["Ca", "4b", 0, 0.5, 0.1623], ["Bi", "2a", 0, 0, 0.7914], ["Sb", "2a", 0, 0, 0.5368], ["O", "2a", 0, 0, 0.1616]], "relaxed_in": "r²SCAN+rVV10", "starting_structure": "a calculated one from the Open Quantum Materials Database"}, "ground_state": {"method": "r²SCAN+rVV10", "program": "dft", "energy_above_hull_meV_per_atom": 1, "magnetic_order": "none"}, "notes_on_the_results": {"notes": ["In so narrow a gap the coupling may have inverted the bands, which this calculation doesn't check.", "Without the coupling, neither edge is a threefold level that lies clear of the other bands, so no split-off energy is given.", "Spins at the valence edge: the band's two branches lie within 1 meV of each other. Near the zone-boundary point k = (0, 0, 1) they part by 2αk, with a linear coefficient α of 0.10 eV Å across [0 0 1] and next to nothing along it. The two branches carry next to no spin.", "Spins at the conduction edge: the band's two branches lie within 1 meV of each other. Near the zone-boundary point k = (0, 0, 1) they part by 2αk, with a linear coefficient α of 0.09 eV Å across [0 0 1] and next to nothing along it. The spins circle round the point at right angles to k, in Rashba's pattern. Their component along any one axis makes up at most 50% of their squared length, with each direction of k weighted by its splitting squared. Rashba's pattern makes up 100% of the spins' squared length, with the same weights."]}, "run_times": {"this_property": ["r²SCAN single point, 2 runs (7 atoms): 8 s (75 k-points) and 12 s (243 k-points) on 4 vCPUs (AMD EPYC).", "r²SCAN single point with band energies, 2 runs (7 atoms, 100 k-points): 12 s (bands at 3 k-points) and 23 s (bands at 61 k-points) on 4 vCPUs (AMD EPYC).", "r²SCAN+SOC single point with band energies (7 atoms, 64 k-points, with a search for the band edges over many further k-points): 26 s on 16 vCPUs (AMD EPYC).", "Together these used 11 vCPU-minutes."]}}